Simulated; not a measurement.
{"formula": "VNi3Pt", "space_group": "Cm", "property": "orbital make-up of the electronic states", "method": {"name": "r²SCAN, with Löwdin's projections of the states", "program": "our DFT code", "known_error": "In our tests on 61 crystals, our DFT code and VASP agreed within 0.05 eV on a centre and 1 point on a share nine times in ten, but another choice of orbitals often changes a share by 10 to 60% of itself, and typically moves a centre by 0.1 eV, or by 0.3 for an early metal's d and 0.7 for a metal's p."}, "notes": ["Our DFT code projects the states on free atoms' orbitals, made orthogonal by Löwdin's method, and our own script averages over energy, so counts and shares are approximate.", "A shell's centre is the mean energy of the middle 80% of its filled states, over all its element's atoms, and its marks are the means around their 10% and 90% points. Its count includes its share of the bonds, so a formally empty shell has one too.", "Energies are from the Fermi level, and states are counted down to −12 eV, or −17 for V 3d. A shell may have gaps between its marks, so its centre is a mean and needn't be a level. Weight in a distant band can pull a mark far out, and the centre too.", "Densities of states are of both spins, and are converged to about 5%, except beside narrow peaks and in dips. Those at the Fermi level are averaged over about 0.1 eV, so beside a steep edge they take in its tail.", "The rest of the states lies in shells that aren't named, such as most elements' outer s, or in no orbital, as between the atoms. Most metals' empty p shells aren't projected on, so their neighbours' counts and shares take in part of that weight.", "These states are calculated without spin–orbit coupling, which would split Pt 5d."], "caution": "The crystal's structure or ground state is in some doubt; see the notes after the results.", "structure": {"cell": {"a": 8.119, "b": 3.577, "c": 5.777, "beta": 134.85}, "sites": [["V", "2a", 0, 0, 0], ["Ni", "2a", 0.2059, 0, 0.6101], ["Ni", "2a", 0.3967, 0, 0.1862], ["Ni", "2a", 0.6139, 0, 0.8067], ["Pt", "2a", 0.8027, 0, 0.4027]], "relaxed_in": "r²SCAN", "starting_structure": "a calculated one from the Alexandria database"}, "values": {"filled_shells": {"V 3d": {"electrons_per_atom": 3.9, "centre_eV": -2.38, "lower_mark_eV": -5.3, "upper_mark_eV": -0.3}, "Ni 3d": {"electrons_per_atom": 8.8, "centre_eV": -2.04, "lower_mark_eV": -4.1, "upper_mark_eV": -0.6}, "Pt 5d": {"electrons_per_atom": 8.9, "centre_eV": -4.32, "lower_mark_eV": -5.8, "upper_mark_eV": -1.3}}, "states_at_the_fermi_level_per_eV_per_atom": 1.07, "mean_states_per_eV_per_atom_in_ranges_from_the_fermi_level": {"−1.5 to 0 eV": 1.61, "−0.3 to 0 eV": 1.18, "0 to 0.3 eV": 1.02, "0 to 1.5 eV": 0.98}, "shares_at_the_fermi_level_percent": {"Ni 3d": 62, "V 3d": 20, "Pt 5d": 9, "the rest": 9}, "states_at_the_fermi_level_per_eV_per_atom_of_its_element": {"V 3d": 1.05, "Ni 3d": 1.11, "Pt 5d": 0.48}}, "ground_state": {"method": "r²SCAN", "program": "our DFT code", "energy_above_hull_meV_per_atom": 51, "magnetic_order": "ferrimagnetic"}, "notes_on_the_results": {"notes": ["Within 1.5 eV of the Fermi level the density of states, per eV and atom and averaged over about 0.1 eV, is highest (2.50) at the lower end of that range. Within 1.5 eV of the Fermi level it is lowest (0.34) at +0.65 eV.", "The remaining notes are on the crystal's structure and ground state.", "DFT often gives a metal weak moments that the real one lacks, so this one's may not be real."]}, "run_times": {"this_property": ["Our DFT code, r²SCAN single point with density of states (5 atoms, 12×12×12 k-mesh, 22×22×22 k-mesh for the density of states, spin-polarised): 2.6 min on 16 vCPUs (AMD EPYC)."]}}